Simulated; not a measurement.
{"formula": "K2NiZr2F12·6H2O", "space_group": "P2_1/c", "property": "surface energy and band edges", "of": {"face": "(1 0 0)", "termination": "F, with H at 0.08 Å beneath it as cut"}, "method": {"name": "r²SCAN+U (U = 2.4 eV on Ni) on a slab, with HSE06 for the band edges that are marked so", "program": "dft", "known_error": "Magnets with a gap are untested, and on ten faces of other crystals ionisation energies were on average 0.8 eV too low in r²SCAN and 0.4 eV off in HSE06, and up to 1.7 and 1.1 too low. No slab in those tests had a U."}, "notes": ["The slab was started in the crystal's magnetic order, and no other was tried at the face.", "The moments are sizes, for each element's outermost atoms, however deep those lie. Each is within a sphere whose radius is about 0.4 of its atom's shortest bond, so a change in that bond at the face changes the value by that alone.", "The cut breaks 6.2 K–F (2.72 to 3.19 Å) and 3.1 K–O (3.12 Å) bonds per nm², besides 3.1 H–F (1.63 Å) contacts, for the two new faces together.", "With a U, the d or f electrons at a face may have several states, and no other was sought.", "The slab is bare and stoichiometric. A learned potential (PET-OMat) chose its cut and starting positions, from which r²SCAN+U relaxed it, with its middle held. A reconstruction may have been missed.", "The remaining notes are on the crystal's structure and ground state.", "In our tests on five chlorides and bromides, the gap in r²SCAN with a U was up to 1.5 eV too narrow. We have tested no fluoride, whose gap may be several eV too narrow.", "r²SCAN+U can choose the wrong magnetic order, or give one to a crystal that really has none."], "caution": "The crystal's structure or ground state is in some doubt; see the notes after the results.", "structure": {"cell": {"a": 6.549, "b": 9.956, "c": 12.871, "beta": 113.65}, "sites": [["K", "4e", 0.3805, 0.2202, 0.4154], ["Ni", "2a", 0, 0, 0], ["Zr", "4e", 0.1879, 0.0147, 0.6479], ["O", "4e", 0.0841, 0.6172, 0.644], ["O", "4e", 0.1827, 0.6262, 0.4402], ["O", "4e", 0.2829, 0.1152, 0.0717], ["H", "4e", 0.0818, 0.6938, 0.3907], ["H", "4e", 0.1147, 0.5695, 0.7148], ["H", "4e", 0.1916, 0.6906, 0.66], ["H", "4e", 0.2375, 0.5734, 0.3926], ["H", "4e", 0.2672, 0.1814, 0.1242], ["H", "4e", 0.4141, 0.0613, 0.1167], ["F", "4e", 0.0324, 0.6166, 0.0054], ["F", "4e", 0.0782, 0.0328, 0.3176], ["F", "4e", 0.1568, 0.2126, 0.6901], ["F", "4e", 0.3489, 0.665, 0.1936], ["F", "4e", 0.3589, 0.0277, 0.8238], ["F", "4e", 0.4278, 0.0699, 0.6002]], "relaxed_in": "r²SCAN+U (U = 2.4 eV on Ni)", "starting_structure": "a measured one from the Crystallography Open Database", "slab": {"atoms": 210, "thickness_A": 18.0, "surface_cell": {"a": 9.96, "b": 12.87, "gamma": 90.0}}}, "values": {"surface_energy_J_per_m2": 0.2, "ionisation_energy_eV": 7.05, "electron_affinity_eV": 1.89, "ionisation_energy_hse06_eV": 7.89, "electron_affinity_hse06_eV": 1.36, "gap_at_face_eV": 5.16, "tensile_surface_stress_averaged_over_directions_N_per_m": 0.1, "outer_atoms_move_out_from_slab_middle_A": {"F": 0.0}, "moment_within_spheres_of_topmost_atoms_μB": {"Ni": 1.73}, "their_moment_within_spheres_in_the_crystal_μB": {"Ni": 1.74}}, "ground_state": {"method": "r²SCAN+U", "program": "dft", "energy_above_hull_meV_per_atom": 0, "magnetic_order": "ferromagnetic", "kind_of_order_is_decided_in_this_method": false}, "notes_on_the_results": {"notes": ["The remaining notes are on the crystal's structure and ground state.", "The magnetic order is undecided, since the lowest states are too close to rank with confidence."]}, "run_times": {"this_property": ["The learned potential PET-OMat, first guess at the structure, which DFT may not use (70 atoms): 14 s on 4 vCPUs (Intel Xeon).", "The learned potential PET-OMat, screening and relaxations of candidate slabs, 5 runs: from 8 s (at most 96 atoms) to 18 min (at most 200 atoms, 7 faces) on 16 vCPUs, summing to 29 min.", "r²SCAN+U relaxation in a fixed cell, 5 runs (spin-polarised, cell with vacuum): from 63 s (70 atoms, 6 k-points, 7 steps) to 3.4 min (140 atoms, 6 k-points, 10 steps) on 16 vCPUs (AMD EPYC), summing to 14 min.", "r²SCAN+U single point, 10 runs (spin-polarised): from 24 s (70 atoms, 30 k-points) to 2.8 min (210 atoms, 6 k-points, cell with vacuum) on 16 vCPUs, summing to 12 min.", "r²SCAN+U single point with band energies, 4 runs (spin-polarised): from 16 s (70 atoms, 12 k-points, bands at 1 k-point) to 5.0 min (210 atoms, 6 k-points, bands at 12 k-points, cell with vacuum) on 16 vCPUs (AMD EPYC), summing to 9.6 min.", "HSE06 single point with band energies (70 atoms, 12 k-points, bands at 1 k-point, spin-polarised): 60 s on 32 vCPUs (AMD EPYC).", "HSE06 single point, 2 runs (spin-polarised, cell with vacuum): 2.3 min (70 atoms, 4 k-points) and 4.7 min (140 atoms, 2 k-points) on 16 vCPUs (Intel Xeon).", "Together these used 19 vCPU-hours.", "These runs were for 3 cuts of its faces together."]}}